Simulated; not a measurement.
{"formula": "Y3Ag4In2", "space_group": "C2/m", "property": "optical response and colour of a metal", "method": {"name": "r²SCAN", "program": "dft", "known_error": "In our tests on 21 metals, its reflectance near 633 nm missed the measured one by 4 percentage points in the median, but by 19 to 28 in copper, TiN and AuAl₂, and in an earlier test by 38 in VN."}, "notes": ["The spectrum is that of independent particles, without local fields or spin–orbit coupling. The free electrons' damping isn't calculated, but taken as 0.1 eV. The transitions between bands are smeared by 0.1 eV, and their lifetimes, which would smooth peaks and dips, are left out.", "A reflectance is a flat surface's at normal incidence, and the colour is that of its mirror reflection in daylight. They and ε are means over polarisations. The film is free-standing and has that mean ε, and the sunlight is AM1.5G. The sphere is far smaller than the wavelength, and a value for a range is a mean over photon energy.", "r²SCAN puts the filled d bands of Ag too high, so any transitions from them begin too low, in a true metal by some tenths of an eV.", "The lowest plasmon is taken as the first energy at which ε₁ rises through zero with an ε₂ under 2, or under 5 if that zero is sharp. The strongest peak of energy loss can lie far higher. Over 8 eV ε₁ often grazes zero, so the plasmon can be many eV wide, and another zero could have counted. Its energy hasn't been tested against measurement."], "structure": {"cell": {"a": 10.986, "b": 4.73, "c": 8.976, "beta": 117.11}, "sites": [["Y", "2a", 0, 0, 0], ["Y", "4i", 0.345, 0, 0.3192], ["Ag", "4i", 0.0745, 0, 0.4094], ["Ag", "4i", 0.2806, 0, 0.9457], ["In", "4i", 0.3698, 0, 0.7038]], "relaxed_in": "r²SCAN", "starting_structure": "a calculated one from the Alexandria database"}, "values": {"unscreened_plasma_energy_of_free_electrons_eV": 3.87, "least_unscreened_plasma_energy_over_polarisations_eV": 3.34, "polarisation_of_plasmon_and_onset": "in the direction in which the crystal conducts best", "lowest_plasmon_eV": 11.62, "interband_onset_eV": null, "reflectance_percent": {"450 nm": 38, "550 nm": 52, "633 nm": 59, "650 nm": 60}, "permittivity_at_633_nm": {"ε1": -7.0, "ε2": 11}, "interband_ε2": {"0.5 eV": 77, "0.75 eV": 56, "1 eV": 35, "1.25 eV": 24, "1.5 eV": 18, "2 eV": 10, "3 eV": 7.3, "5 eV": 7.5}, "plasmonic_quality_−ε1/ε2_at_633_nm": 0.63, "colour_CIELAB": {"L*": 77, "a*": 2, "b*": 15, "C*": 15}, "sunlight_absorbed_by_an_opaque_piece_percent": 39, "daylight_through_a_10_nm_film_percent": 43, "width_of_hyperbolic_range_eV": 0.0, "absorption_of_a_small_sphere_in_water_um2_per_um3": {"400 to 700 nm": 28, "700 to 1350 nm": 6.1}, "mean_interband_ε2_from_800_to_2500_nm": 40}, "ground_state": {"method": "r²SCAN", "program": "dft", "energy_above_hull_meV_per_atom": 41, "magnetic_order": "none"}, "notes_on_the_results": {"notes": ["The free electrons' plasma energy is 3.87 eV (4.2 along b, 4.0 at 42° from a and 3.3 at 15° from c). The plasmon is given for light polarised in the direction in which the crystal conducts best. That polarisation's ε₁ first rises through zero at 2.65 eV, but with an ε₂ of 6.3 that is too damped to count as a plasmon. The lowest zero that is sharp, or has little loss, is the plasmon at 11.62 eV.", "Up to 8 eV, the mean ε₂ of the transitions between bands has a local peak of 8.5 at 3.9 eV. For light polarised in the direction in which the crystal conducts best, the ε₂ of the transitions between bands is already over 1 at 0.3 eV, the lowest energy that is looked at, so no onset is given. A clear window, in which it stays under 1 just above the plasmon, is looked for only where the plasmon lies under 5 eV.", "At 633 nm, by axis, ε is −12 + 13i at 53° from a, −5.8 + 10i at 26° from c and −3.8 + 10i along b. Depending on the polarisation, the reflectance runs from 52 to 68%, a contrast of 17 points by the unrounded values.", "The absorption of a small sphere of it in water has no strong, clear peak between 0.5 and 5 eV, but rises to 62 μm² per μm³ by 5 eV. The sphere's plasmon needs ε₁ near −3.5 and a small ε₂.", "From 2.45 eV to 3.62 eV, ε₁ is negative for one polarisation and positive for another, and that is the widest of several such stretches. But to count as hyperbolic it has to be larger in size than ε₂ in both, and no such range is 0.05 eV wide. Within that stretch it comes nearest at 2.94 eV, where ε is −2.2 + 6.4i at 53° from a and 2.3 + 6.5i along b."]}, "run_times": {"this_property": ["r²SCAN single point with independent-particle optics (9 atoms, 288 k-points, 143 bands, k·p interpolation between the k-points): 2.2 min on 4 vCPUs (AMD EPYC)."]}}